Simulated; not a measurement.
{"formula": "Ca3TeO6", "space_group": "P2_1/c", "property": "Seebeck coefficient against doping and temperature", "of": {"carriers": "holes"}, "method": {"name": "Boltzmann equation at a constant relaxation time, on r²SCAN's bands with spin–orbit coupling", "program": "The DFT code and BoltzTraP2 26.3.1", "known_error": "In our only tests with gaps over 1 eV in r²SCAN, on three oxides and TiCoSb, whose gaps reach 2.2 eV, it fell short of all 14 measured coefficients, typically by a third. Our checks add no k-points between the lines that a note describes, so a value can occasionally be off by several times what they show, above all where many bands cross near an edge, as in a supercell."}, "notes": ["Each mass is that of one parabolic band with as many holes and the same conductivity or Seebeck coefficient.", "The values without an axis are for grains of all orientations side by side. In so low a symmetry the axes are the conductivity's principal ones, which are found anew at each doping and temperature.", "While one sign of carrier conducts, the coefficient depends on how the relaxation time changes with energy, and not on its length. The second set of values has scattering in proportion to the density of states, which in doped crystals missed measurements by more, nearly always falling short, and sometimes had the wrong sign.", "Doping only moves the Fermi level in the static crystal's bands, which is crude at 10²¹ per cm³. Phonon drag and polarons are left out, and whether the crystal can be so doped or so heated isn't calculated.", "The remaining notes are on the crystal's structure and ground state.", "The gap in r²SCAN is typically 20 to 30% too narrow, by our tests."], "caution": "Some of these results are doubtful; see the notes after them.", "values": {"net_doping_per_cm3": [1e+18, 1e+19, 1e+20, 1e+21], "seebeck_coefficient_microvolt_per_K": {"300 K": [772, 573, 376, 183], "600 K": [827, 628, 430, 231], "900 K": [855, 657, 458, 260]}, "seebeck_coefficient_with_scattering_by_density_of_states_microvolt_per_K": {"300 K": [695, 497, 303, 136], "600 K": [797, 599, 401, 210], "900 K": [840, 641, 443, 247]}, "seebeck_coefficient_by_axis_microvolt_per_K": {"best conducting": {"300 K": [769, 571, 374, 182], "600 K": [823, 625, 426, 227], "900 K": [847, 648, 450, 250]}, "second": {"300 K": [782, 583, 385, 190], "600 K": [834, 635, 436, 238], "900 K": [865, 666, 468, 270]}, "third": {"300 K": [765, 567, 370, 178], "600 K": [827, 629, 431, 233], "900 K": [866, 668, 469, 272]}}, "conductivity_over_relaxation_time_1e18_per_ohm_m_s": {"300 K": [0.0058, 0.058, 0.58, 5.4], "600 K": [0.0042, 0.042, 0.42, 4.0], "900 K": [0.0032, 0.032, 0.32, 3.1]}, "conductivity_over_relaxation_time_by_axis_1e18_per_ohm_m_s": {"best conducting": {"300 K": [0.0097, 0.097, 0.96, 8.9], "600 K": [0.0069, 0.069, 0.68, 6.5], "900 K": [0.0051, 0.051, 0.51, 4.9]}, "second": {"300 K": [0.0043, 0.043, 0.43, 4.2], "600 K": [0.0033, 0.033, 0.33, 3.1], "900 K": [0.0026, 0.026, 0.26, 2.5]}, "third": {"300 K": [0.0035, 0.035, 0.35, 3.2], "600 K": [0.0024, 0.024, 0.24, 2.3], "900 K": [0.0019, 0.019, 0.19, 1.8]}}, "fermi_level_below_the_valence_band_top_eV": {"300 K": [-0.16, -0.1, -0.04, 0.03], "600 K": [-0.39, -0.27, -0.15, -0.03], "900 K": [-0.63, -0.46, -0.28, -0.09]}, "conductivity_mass_in_electron_masses": {"300 K": [4.8, 4.8, 4.9, 5.2], "600 K": [6.7, 6.7, 6.8, 7.1], "900 K": [8.8, 8.8, 8.8, 9.2]}, "seebeck_mass_in_electron_masses": {"300 K": [8.6, 8.6, 8.6, 8.3], "600 K": [6.6, 6.6, 6.6, 6.3], "900 K": [5.5, 5.5, 5.5, 5.3]}, "highest_power_factor_over_relaxation_time_1e10_W_per_m_K2_s": {"300 K": 18, "600 K": 21, "900 K": 21}, "doping_at_that_power_factor_per_cm3": {"300 K": 1e+21, "600 K": 1e+21, "900 K": 1e+21}, "seebeck_coefficient_at_that_power_factor_microvolt_per_K": {"300 K": 183, "600 K": 231, "900 K": 260}, "gap_of_these_bands_eV": 4.35}, "structure": {"cell": {"a": 5.566, "b": 5.812, "c": 9.742, "beta": 124.55}, "sites": [["Ca", "2a", 0, 0, 0], ["Ca", "4e", 0.2288, 0.0549, 0.745], ["Te", "2d", 0.5, 0, 0.5], ["O", "4e", 0.1689, 0.1784, 0.4505], ["O", "4e", 0.26, 0.7258, 0.43], ["O", "4e", 0.3885, 0.0542, 0.2752]], "relaxed_in": "r²SCAN", "starting_structure": "a calculated one from the Materials Project"}, "ground_state": {"method": "r²SCAN", "program": "dft", "energy_above_hull_meV_per_atom": 0, "magnetic_order": "none"}, "notes_on_the_results": {"notes": ["The bands have a gap of 4.35 eV, against a gap of 4.35 eV without spin–orbit coupling.", "Within 0.3 eV of their top, the valence bands have maxima at the zone-boundary point k = (0.5, 0, 0) (one valley), at the zone-boundary point k = (0, 0.5, 0.5) (one valley, 0.03 eV lower), at the zone-boundary point k = (0.5, 0, 0) (one valley, 0.06 eV lower), at the zone-boundary point k = (0.5, 0, 0) (one valley, 0.17 eV lower) and further off at other points. Here k is in the reciprocal axes of the conventional cell. Valleys with a barrier of under 15 meV between them count as one. Where two bands cross, the interpolation can make the crossing look like a valley.", "The sums count the calculated bands' states within 1.2 eV of the band edges, with BoltzTraP2's limit on the Fermi function's argument (fd._FD_XMAX) set to 60. For the second set, our script finds the mean squared velocity at each energy in bins of 0.005 meV, on up to eight randomly shifted k-meshes.", "BoltzTraP2 interpolated the bands from 660 k-points that symmetry leaves distinct, and misses further points near the edges by about 1 meV. The crystal's lattice planes lie up to 8.0 Å apart, so each k-point near a band edge was put on a line of 12 across the zone, at right angles to those planes. As a check, the sums were repeated with lines of half as many, and with a Fourier series that is smoother from one line to the next, each time with other random shifts. That changes the given tables of Seebeck coefficients and conductivities by 1% or less, with a coefficient's size taken as at least 86 μV/K and at most 500.", "The highest power factor is sought among the dopings of 10¹⁷ to 10²¹ per cm³ that give the coefficient the carriers' own sign, and leave the Fermi level within 0.5 eV of the gap. At 300, 600 and 900 K it is still rising at one of those limits."]}, "run_times": {"this_property": ["r²SCAN+SOC single point with band energies, 5 runs (20 atoms, 36 k-points): from 22 s (bands at 29 k-points) to 2.6 min (bands at 241 k-points) on 16 vCPUs, summing to 6.1 min.", "BoltzTraP2, band interpolation and Boltzmann transport, 3 runs (20 atoms, 17 bands): from 29 s to 33 s (both of those: 660 irreducible k-points) on 4 vCPUs (AMD EPYC), summing to 92 s.", "BoltzTraP2, band interpolation and search for valleys (20 atoms, 17 bands, 184 irreducible k-points): 3 s on 4 vCPUs (AMD EPYC).", "Together these used 1.7 vCPU-hours."]}}